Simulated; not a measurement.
{"formula": "Cs3NpCl6", "space_group": "C2/m", "property": "relaxed structure and formation energy", "method": {"name": "r²SCAN+rVV10", "program": "dft", "known_error": "On compounds of Pa to Cm in our tests, with or without rVV10, it missed over 50 measured formation enthalpies by 0.07 to 0.08 eV per atom and 147 volumes by 2.2% on average."}, "notes": ["A learned potential took the relaxation's first steps, and DFT finished it. No distortion of lower symmetry was looked for, except any that an order of spins or orbitals brings, so the crystal may be unstable against one.", "The values with spin–orbit coupling rest on a further run, with no atom moved and the spins started along c. All the others leave it out. With Pa to Cm we haven't tested the coupling's effect on the formation energy against measurement, and it can differ much between functionals and between programs.", "The hull is built from a list of measured and predicted phases of these elements, in the same method. Most of those were relaxed by a learned potential and then loosely by DFT, which in a few left the potential's cell as it was.", "In our tests the cohesive energies of Th to Cm missed by up to 1 eV per atom.", "A label such as Cs1 counts that element's sites, in the structure's order.", "The formation energy is relative to bcc Cs, α-Np and Cl₂ molecules.", "A partly filled 5f shell has several states in r²SCAN, and a calculation can end in one that is up to 0.1 eV per atom above the lowest, with another gap and another ranking of the magnetic orders.", "The moments on neptunium are the spins alone, without the orbital moment, which opposes the spin and is usually as large or larger. The real moments on neptunium, and their order, may be quite different, or they may vanish.", "Neptunium has no stable isotope, so this crystal is radioactive.", "r²SCAN+rVV10 can choose the wrong magnetic order, or give one to a crystal that really has none."], "caution": "Some of these results are doubtful; see the notes after them.", "values": {"formation_energy_eV_per_atom": -2.403, "energy_above_hull_meV_per_atom": 47, "cohesive_energy_eV_per_atom": 3.92, "band_gap_eV": 1.89, "gap_is_direct": false, "least_direct_gap_eV": 1.91, "density_g_per_cm3": 3.66, "volume_Å3_per_atom": 38.51, "magnetic_order": "ferromagnetic", "kind_of_order_is_decided_in_this_method": false, "net_moment_μB_per_formula_unit": 4.0, "formation_energy_with_spin_orbit_eV_per_atom": -2.38, "band_gap_with_spin_orbit_eV": 1.83, "dimensions_of_bonding": 3, "is_polar": false, "nearest_neighbours_Å": {"Np–Cl": 2.73, "Cs–Cl": 3.32}, "neighbours": {"Cs1": "6 Cl (4 at 3.32 and 2 at 3.39 Å) [CsCl₆ octahedron, angles 74 to 106°]", "Cs2": "7 Cl (5 at 3.44 to 3.54 and 2 at 4.01 Å) [2 more Cl at 4.37 Å]", "Np": "6 Cl (4 at 2.73 and 2 at 2.76 Å) [NpCl₆ octahedron]", "Cl1": "1 Np at 2.76 Å and 4 Cs (1 at 3.39, 1 at 3.51 and 2 at 4.01 Å)", "Cl2": "1 Np at 2.73 Å and 3 Cs (1 at 3.32, 1 at 3.44 and 1 at 3.54 Å)"}, "lowest_mixture_of_other_formulas": [{"formula": "Cs2NpCl5", "space_group": "Pnma", "share_of_atoms": 0.8, "formation_energy_eV_per_atom": -2.477, "structure_is_by_analogy": true}, {"formula": "CsCl", "space_group": "Pm-3m", "share_of_atoms": 0.2, "formation_energy_eV_per_atom": -2.341, "structure_is_from": "the Materials Project"}], "energy_above_that_mixture_meV_per_atom": 47}, "structure": {"cell": {"a": 13.507, "b": 7.786, "c": 8.506, "beta": 120.55}, "sites": [["Cs", "2a", 0, 0, 0], ["Cs", "4i", 0.2354, 0, 0.732], ["Np", "2d", 0, 0.5, 0.5], ["Cl", "4i", 0.289, 0, 0.1814], ["Cl", "8j", 0.0767, 0.2567, 0.3561]], "relaxed_in": "r²SCAN+rVV10", "before_relaxation": {"source": "a calculated one from the Alexandria database", "space_group": "C2/m", "cell": {"a": 14.086, "b": 8.252, "c": 8.537, "beta": 123.04}, "sites": [["Cs", "2a", 0, 0, 0], ["Cs", "4i", 0.2426, 0, 0.723], ["Np", "2d", 0, 0.5, 0.5], ["Cl", "4i", 0.2891, 0, 0.173], ["Cl", "8j", 0.068, 0.2684, 0.3501]]}}, "notes_on_the_results": {"notes": ["Another structure of this formula, one built by analogy with a form of Cs₃PrCl₆, in space group C2/c, lies 39 meV per atom below the crystal. That structure has a formation energy of −2.442 eV per atom and 35.5 Å³ per atom, and is listed with 40 atoms in its primitive cell. On its own mesh of k-points, that structure's gap is 1.8 eV in r²SCAN+rVV10 (a full calculation may find another magnetic order, and a gap that differs by about 1 eV).", "The magnetic order is undecided, since the lowest states are too close to rank with confidence. The spins lie 7.8 Å or more apart and hardly couple, so they would be paramagnetic at all but the lowest temperatures.", "The band gap is indirect, from the zone-boundary point k = (0.5, 0.5, −0.5) to the zone-boundary point k = (1, 0, −0.5). Both edges of the gap belong to the majority spin. The least direct gap within one spin lies at the zone-boundary point k = (0.5, 0.5, −0.5). r²SCAN puts the filled 5f levels of neptunium too high and the empty ones too low, so the real gap may be much wider than r²SCAN's, as it was by 1.5 to 2 eV in our tests of three dioxides. Here k is in the reciprocal axes of the conventional cell."]}, "run_times": {"relaxation_and_ground_state": ["The learned potential PET-OMat, first guess at the structure, which DFT may not use (10 atoms): 9 s on 4 vCPUs (AMD EPYC).", "r²SCAN+rVV10 single point, 6 runs (10 atoms, spin-polarised): from 43 s (3×3×3 k-mesh, light settings) to 2.8 min (24 k-points) on 4 vCPUs (Intel Xeon), summing to 6.8 min.", "r²SCAN+rVV10 single point, 5 runs (20 atoms, spin-polarised, light settings): from 20 s (18 k-points) to 35 s (16 k-points) on 16 vCPUs (Intel Xeon), summing to 2.3 min.", "r²SCAN+rVV10 relaxation, 5 runs (spin-polarised): from 2.1 min (10 atoms, 128 k-points, 2 steps) to 8.3 min (20 atoms, 64 k-points, 2 steps) on 16 vCPUs (Intel Xeon), summing to 20 min.", "r²SCAN+rVV10 single point with band energies, 2 runs (10 atoms, 128 k-points, spin-polarised): 58 s (bands at 76 k-points) and 73 s (bands at 58 k-points) on 16 vCPUs (Intel Xeon).", "r²SCAN+rVV10 single point with band energies (10 atoms, 16 k-points, bands at 13 k-points, spin-polarised): 2.1 min on 4 vCPUs (Intel Xeon).", "r²SCAN+rVV10+SOC single point with band energies (10 atoms, 16 k-points, bands at 13 k-points): 1.8 min on 16 vCPUs (Intel Xeon).", "Together these used 7.6 vCPU-hours."]}}